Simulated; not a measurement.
{"formula": "TiIr", "space_group": "Cmcm", "property": "optical response and colour of a metal", "method": {"name": "r²SCAN", "program": "dft", "known_error": "In our tests on 21 metals, its reflectance near 633 nm missed the measured one by 4 percentage points in the median, but by 19 to 28 in copper, TiN and AuAl₂, and in an earlier test by 38 in VN."}, "notes": ["The spectrum is that of independent particles, without local fields or spin–orbit coupling. The free electrons' damping isn't calculated, but taken as 0.1 eV. The transitions between bands are smeared by 0.1 eV, and their lifetimes, which would smooth peaks and dips, are left out.", "A reflectance is a flat surface's at normal incidence, and the colour is that of its mirror reflection in daylight. They and ε are means over polarisations. The film is free-standing and has that mean ε, and the sunlight is AM1.5G. The sphere is far smaller than the wavelength, and a value for a range is a mean over photon energy. The dip is the lowest clear local minimum from 390 to 750 nm, and its place is only rough.", "The lowest plasmon is taken as the first energy at which ε₁ rises through zero with an ε₂ under 2, or under 5 if that zero is sharp. The strongest peak of energy loss can lie far higher. Over 8 eV ε₁ often grazes zero, so the plasmon can be many eV wide, and another zero could have counted. Its energy hasn't been tested against measurement."], "values": {"unscreened_plasma_energy_of_free_electrons_eV": 2.17, "least_unscreened_plasma_energy_over_polarisations_eV": 0.88, "polarisation_of_plasmon_and_onset": "along a", "lowest_plasmon_eV": 13.08, "interband_onset_eV": null, "reflectance_percent": {"450 nm": 55, "550 nm": 55, "633 nm": 56, "650 nm": 56}, "permittivity_at_633_nm": {"ε1": 11, "ε2": 29}, "dip_in_reflectance": {"wavelength_nm": 490, "reflectance_percent": 53}, "interband_ε2": {"0.5 eV": 29, "0.75 eV": 31, "1 eV": 33, "1.25 eV": 32, "1.5 eV": 38, "2 eV": 29, "3 eV": 27, "5 eV": 15}, "colour_CIELAB": {"L*": 79, "a*": 1, "b*": 0, "C*": 1}, "sunlight_absorbed_by_an_opaque_piece_percent": 43, "daylight_through_a_10_nm_film_percent": 15, "width_of_hyperbolic_range_eV": 0.0, "absorption_of_a_small_sphere_in_water_um2_per_um3": {"400 to 700 nm": 7.8, "700 to 1350 nm": 2.5}, "mean_interband_ε2_from_800_to_2500_nm": 33}, "structure": {"cell": {"a": 3.008, "b": 18.898, "c": 4.302}, "sites": [["Ti", "4c", 0, 0.0596, 0.25], ["Ti", "4c", 0, 0.8028, 0.25], ["Ir", "4c", 0, 0.4428, 0.25], ["Ir", "4c", 0, 0.6687, 0.25]], "relaxed_in": "r²SCAN", "starting_structure": "a guess, made by putting other elements into another crystal's structure, and relaxing or resizing it with learned potentials"}, "ground_state": {"method": "r²SCAN", "program": "dft", "energy_above_hull_meV_per_atom": 9, "magnetic_order": "none"}, "notes_on_the_results": {"notes": ["The free electrons' plasma energy is 2.17 eV (2.8 along a, 0.9 along b and 2.3 along c). The plasmon is given for light polarised along a, where the crystal conducts best. That polarisation's ε₁ first rises through zero at 0.33 eV, but with an ε₂ of 40 that is too damped to count as a plasmon. The lowest zero that is sharp, or has little loss, is the plasmon at 13.08 eV.", "Up to 8 eV, the mean ε₂ of the transitions between bands has a local peak of 39 at 1.6 eV. For light polarised along a, the ε₂ of the transitions between bands is already over 1 at 0.3 eV, the lowest energy that is looked at, so no onset is given. A clear window, in which it stays under 1 just above the plasmon, is looked for only where the plasmon lies under 5 eV.", "At 633 nm, depending on the polarisation, it reflects 56% along a, 54% along b and 57% along c, a contrast of 3 points.", "The absorption of a small sphere of it in water has no strong, clear peak between 0.5 and 5 eV, but rises to 33 μm² per μm³ by 5 eV. The sphere's plasmon needs ε₁ near −3.5 and a small ε₂.", "From 3.52 eV to 3.86 eV, ε₁ is negative for one polarisation and positive for another, and that is the widest of several such stretches. But to count as hyperbolic it has to be larger in size than ε₂ in both, and no such range is 0.05 eV wide. Within that stretch it comes nearest at 3.58 eV, where ε is −0.15 + 23i along a, 1.0 + 26i along b and −1.2 + 27i along c.", "The remaining notes are on the crystal's structure and ground state.", "The crystal lies 9 meV per atom above another structure of this formula, one from OQMD in space group Cmmm."]}, "run_times": {"this_property": ["r²SCAN single point with independent-particle optics (8 atoms, 450 k-points, 225-point k-mesh for the optics, 138 bands, k·p interpolation between the k-points): 1.7 min on 4 vCPUs (Intel Xeon)."]}}